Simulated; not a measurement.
{"property": "binding energies and charge levels of a defect pair", "host": "β-Ga₂O₃", "formula": "Ga2O3", "space_group": "C2/m", "defect": "Zn on a site of Ga next to Zn on a site of Ga", "symbol": "Zn_Ga–Zn_Ga", "method": "The defects' values and the gaps are calculated by DFT, and not measured. The main ones are the hybrid HSE06's, with PBE0's and r²SCAN's beside them where those were obtained. The program is the DFT code, a plane-wave PAW code, at 420 eV, with one mean-value k-point in each supercell. In every functional the cell is held at r²SCAN's lattice, and the host's sites and the distances between them are r²SCAN's. At each charge r²SCAN relaxed many starts in the small cell (sites, bonds made or broken, spins and random moves), and the best of those in the main cell. HSE06 then relaxed the best few at the charges that might be stable, with further starts where a carrier might settle on one atom. PBE0, whose gap is wider, relaxed HSE06's lowest states again. Charged cells have Kumagai and Oba's correction (Phys. Rev. B 89, 195205), by our own code, with the static permittivity. Band edges are the perfect crystal's in the same functional, a hybrid's from a coarse mesh plus r²SCAN's change to a fine one, and they aren't shifted to the measured gap. As a check of the size, r²SCAN's lowest structures were relaxed again in the large cell. There is no spin–orbit coupling, dispersion term or vibrational energy. Each run's spin is collinear and fixed. Open shells with no net spin were tried only on dangling bonds in a covalent crystal, or where some moments had turned over by themselves. Holes on separate anions were mostly tried only with parallel spins, so their net spin is undecided.", "known_error": "Against 60 measured levels of pairs, most of them in Si and none a deep one in an oxide, this method's HSE06 missed by 0.09 eV on average and by at most 0.42, so close levels or spins may be in the wrong order, and 14 of the 60 came out metastable or at or beyond a band's edge. Against 18 measured binding energies HSE06 missed by 0.21 eV on average and by at most 0.74, nearly always binding too strongly. Other functionals' values weren't checked against measurements. Levels in wide-gap oxides and nitrides are probably less sure, since they move with the share of exact exchange. The large cell moved about 95% of r²SCAN's levels and bindings by 0.09 eV or less, though it tends to move a layered host's further. Searching 61 defects again, with three times the random moves, found a lower state in HSE06 for 5 of them, by 0.2 to 0.5 eV, and at 7 of 183 stable charges.", "definitions": "The two parts are nearest neighbours of their kinds of site, and an interstitial lies beside its partner or on an atom beside it. A binding energy is the separate parts' energy less the pair's, so it's positive where they attract. At a fixed charge the parts share it in the cheapest way that their counted states allow, which may leave a hole (h⁺) or an electron (e⁻) to the crystal. At a given Fermi level each has its own stable charge, and electrons come and go at that level. A neutral defect is the lowest of its neutral state and its charged ones with their carriers given to the crystal, at the band's edge or self-trapped. Each charge has the lowest sites, shape and spin that were found for it, so a level may join states on unlike sites. Levels are thermodynamic. Stable charges, structures and unlabelled values are HSE06's. A level at or just beyond an edge is of a localised state, and may lie inside the real gap, above all where HSE06's is too narrow. Another functional's values are for the same charges, from its own valence band, and may lie outside its own gap. They're left out where no such state was obtained in it, or its lowest isn't counted. A state isn't counted if a carrier has over 30% of its weight spread on the far half of the atoms, so shallow, hydrogen-like levels are missing, and such a donor or acceptor shows as charged across the gap. Nor is one in which the host breaks down at an extreme charge, by joining its anions with more holes than the parts bring or by further atoms leaving their sites, though most that have a milder charge's shape do count, as do most pairs with v_O at +2. Such states weren't searched in full. A state's energy is its cell's less the perfect cell's, with its electrons exchanged at the valence band's top and no reservoir for its atoms. Its nearest atoms are in Å from its middle. An atom's moment is the spin in its share of the cell, which can be a neighbour's dangling bond's. A small v is a vacancy.", "notes_with_values_in_HSE06_unless_they_name_another_method": ["Some of these results are doubtful; see the notes after them."], "band_gap_eV": {"HSE06": 4.18, "PBE0": 4.9, "r2SCAN": 3.03}, "binding_energies": {"at_fixed_charge": [{"reaction": "Zn_Ga(0) + Zn_Ga(+1) → Zn_Ga–Zn_Ga(+1)", "binding_eV": {"HSE06": 1.03, "PBE0": 1.03, "r2SCAN": 0.4, "r2SCAN_in_the_large_cell": 0.39}}, {"reaction": "Zn_Ga(0) + Zn_Ga(0) → Zn_Ga–Zn_Ga(0)", "binding_eV": {"HSE06": 0.7, "PBE0": 0.7, "r2SCAN": 0.39, "r2SCAN_in_the_large_cell": 0.39}}, {"reaction": "Zn_Ga(-1) + Zn_Ga(0) → Zn_Ga–Zn_Ga(-1)", "binding_eV": {"HSE06": 0.35, "PBE0": 0.35, "r2SCAN": 0.25, "r2SCAN_in_the_large_cell": 0.25}}, {"reaction": "Zn_Ga(-1) + Zn_Ga(-1) → Zn_Ga–Zn_Ga(-2)", "binding_eV": {"HSE06": -0.38, "PBE0": -0.38, "r2SCAN": -0.35, "r2SCAN_in_the_large_cell": -0.33}}], "by_fermi_level_in_HSE06": [{"fermi_level": "the host's own trapped hole's", "reaction": "Zn_Ga(+1) + Zn_Ga(+1) + e⁻ → Zn_Ga–Zn_Ga(+1)", "binding_eV": {"HSE06": 0.6}}, {"fermi_level": "mid-gap", "reaction": "Zn_Ga(-1) + Zn_Ga(-1) → Zn_Ga–Zn_Ga(-2)", "binding_eV": {"HSE06": -0.38}}, {"fermi_level": "the conduction band's bottom", "reaction": "Zn_Ga(-1) + Zn_Ga(-1) → Zn_Ga–Zn_Ga(-2)", "binding_eV": {"HSE06": -0.38}}], "between_neutral_defects_in_HSE06": {"binding_eV": {"HSE06": 0.7}, "with_their_carriers_in_the_crystal": []}, "further_apart_in_r2SCAN": {"charge": -2, "about": "Some pairings beyond nearest neighbours, on the nearest pair's kinds of site, each relaxed once at its spin, with no search. A negative energy means that it's bound more strongly.", "pairings": [{"sites_apart_Å": 4.34, "energy_above_the_nearest_pair_eV": {"r2SCAN": -0.06}}]}}, "stable_charges_in_HSE06": [1, 0, -1, -2], "charge_transition_levels": [{"transition": "(+1/0)", "above_valence_band_eV": {"HSE06": 1.0, "PBE0": 1.38, "r2SCAN": -0.01, "r2SCAN_in_the_large_cell": -0.01}, "below_conduction_band_in_HSE06_eV": 3.19}, {"transition": "(0/-1)", "above_valence_band_eV": {"HSE06": 1.33, "PBE0": 1.71, "r2SCAN": 0.53, "r2SCAN_in_the_large_cell": 0.55}, "below_conduction_band_in_HSE06_eV": 2.86}, {"transition": "(-1/-2)", "above_valence_band_eV": {"HSE06": 1.71, "PBE0": 2.09, "r2SCAN": 1.0, "r2SCAN_in_the_large_cell": 0.99}, "below_conduction_band_in_HSE06_eV": 2.48}], "parts_alone": {"Zn_Ga": {"stable_charges_in_HSE06": [1, 0, -1], "charge_transition_levels": [{"transition": "(+1/0)", "above_valence_band_eV": {"HSE06": 0.67, "PBE0": 1.05, "r2SCAN": -0.02, "r2SCAN_in_the_large_cell": -0.01}, "below_conduction_band_in_HSE06_eV": 3.51}, {"transition": "(0/-1)", "above_valence_band_eV": {"HSE06": 0.98, "PBE0": 1.36, "r2SCAN": 0.4, "r2SCAN_in_the_large_cell": 0.41}, "below_conduction_band_in_HSE06_eV": 3.21}]}}, "states": [{"method": "HSE06", "charge": 1, "stable_for_fermi_levels_eV": [0.0, 1.0], "net_spin_μB": 1, "structure": "One Zn lies on a 4-fold site of Ga, with 4 O at 1.85 to 2.15 Å. One Zn lies on a 4-fold site of Ga, with 4 O at 1.85 to 2.15 Å. Those two atoms are 3.71 Å apart. Of the host's other atoms, these have drawn together: O–O from 2.81 to 1.46 Å. Its largest moments, in μB, are 0.48 on O and 0.48 on O.", "energy_eV": {"HSE06": 934.49}, "of_which_Kumagai_Oba_correction_eV": 0.11, "nearest_atoms": ["Zn 0.84 0.00 1.65", "Zn -0.84 0.00 -1.65", "O 1.11 0.06 3.48", "O -1.12 0.05 -3.48", "O 2.18 0.06 0.30", "O -2.17 0.07 -0.30", "O -0.26 -1.52 1.09", "O 0.27 -1.52 -1.09", "O -0.16 1.66 0.71", "O 0.16 1.66 -0.71"], "next_state_found": {"method": "HSE06", "higher_by_eV": {"HSE06": 0.63}, "net_spin_μB": 3, "structure": "One Zn lies on a 4-fold site of Ga, with 4 O at 1.87 to 1.99 Å. One Zn lies on a 4-fold site of Ga, with 4 O at 1.88 to 1.96 Å. Those two atoms are 3.48 Å apart. Its largest moments, in μB, are 0.88 on O, 0.54 on O, 0.53 on O, 0.43 on O and 0.43 on O."}}, {"method": "HSE06", "charge": 0, "stable_for_fermi_levels_eV": [1.0, 1.33], "net_spin_μB": 0, "structure": "One Zn lies on a 4-fold site of Ga, with 4 O at 1.88 to 2.17 Å. One Zn lies on a 4-fold site of Ga, with 4 O at 1.88 to 2.17 Å. Those two atoms are 3.66 Å apart. Of the host's other atoms, these have drawn together: O–O from 2.81 to 1.46 Å.", "energy_eV": {"HSE06": 935.485}, "of_which_Kumagai_Oba_correction_eV": 0, "nearest_atoms": ["Zn 0.80 0.00 1.65", "Zn -0.80 0.00 -1.65", "O 1.15 0.10 3.49", "O -1.15 0.09 -3.49", "O -0.34 -1.48 1.36", "O 0.35 -1.48 -1.35", "O 2.16 0.11 0.30", "O -2.15 0.11 -0.29", "O -0.16 1.70 0.71", "O 0.16 1.70 -0.71"], "next_state_found": {"method": "HSE06", "higher_by_eV": {"HSE06": 0.2}, "net_spin_μB": 2, "structure": "One Zn lies on a 4-fold site of Ga, with 4 O at 1.88 to 1.98 Å. One Zn lies on a 4-fold site of Ga, with 4 O at 1.88 to 1.98 Å. Those two atoms are 3.65 Å apart. Its largest moments, in μB, are 0.48 on O, 0.48 on O, 0.48 on O and 0.48 on O."}}, {"method": "HSE06", "charge": -1, "stable_for_fermi_levels_eV": [1.33, 1.71], "net_spin_μB": 1, "structure": "One Zn lies on a 4-fold site of Ga, with 4 O at 1.89 to 1.99 Å. One Zn lies on a 4-fold site of Ga, with 4 O at 1.89 to 1.99 Å. Those two atoms are 3.15 Å apart. Its largest moments, in μB, are 0.83 on O.", "energy_eV": {"HSE06": 936.813}, "of_which_Kumagai_Oba_correction_eV": 0.18, "nearest_atoms": ["Zn 0.00 1.57 0.00", "Zn 0.00 -1.57 0.00", "O -0.41 1.52 -1.84", "O -0.41 -1.51 -1.84", "O 1.13 3.10 0.32", "O 1.13 -3.09 0.33", "O -1.33 1.52 1.39", "O -1.33 -1.52 1.39", "O 1.14 0.00 0.42"], "next_state_found": {"method": "HSE06", "higher_by_eV": {"HSE06": 0.05}, "net_spin_μB": 1, "structure": "One Zn lies on a 4-fold site of Ga, with 4 O at 1.89 to 1.98 Å. One Zn lies on a 6-fold site of Ga, with 6 O at 1.99 to 2.22 Å. Those two atoms are 3.51 Å apart. Its largest moments, in μB, are 0.89 on O."}}, {"method": "HSE06", "charge": -2, "stable_for_fermi_levels_eV": [1.71, 4.18], "net_spin_μB": 0, "structure": "One Zn lies on a 4-fold site of Ga, with 4 O at 1.92 to 1.96 Å. One Zn lies on a 4-fold site of Ga, with 4 O at 1.92 to 1.96 Å. Those two atoms are 3.56 Å apart.", "energy_eV": {"HSE06": 938.519}, "of_which_Kumagai_Oba_correction_eV": 0.665, "nearest_atoms": ["Zn 0.69 0.00 1.64", "Zn -0.69 0.00 -1.64", "O -0.36 1.58 1.37", "O 0.36 -1.58 -1.37", "O 0.36 1.59 -1.38", "O -0.36 -1.59 1.38", "O -1.19 0.00 -3.51", "O 1.19 0.00 3.51", "O 2.11 0.00 0.29", "O -2.11 0.00 -0.29"], "next_state_found": {"method": "HSE06", "higher_by_eV": {"HSE06": 0.04}, "net_spin_μB": 0, "structure": "One Zn lies on a 6-fold site of Ga, with 6 O at 2.02 to 2.26 Å. One Zn lies on a 4-fold site of Ga, with 4 O at 1.92 to 1.94 Å. Those two atoms are 3.18 Å apart."}}], "search": {"charges_tried": [-4, -3, -2, -1, 0, 1, 2], "r2SCAN_relaxations_in_the_small_cell": 385, "r2SCAN_relaxations_in_the_main_cell": 49, "HSE06_relaxations": 43}, "host_crystal": {"lattice": "relaxed in r²SCAN", "primitive_cell_Å": ["0.0000 3.0389 0.0000", "-1.3883 0.0000 5.6397", "6.1273 -1.5195 0.0024"], "atoms_Å": ["Ga 0.7000 0.0000 1.6630", "Ga 4.0390 1.5195 3.9792", "Ga 3.9246 0.0000 1.0480", "Ga 0.8144 1.5195 4.5941", "O 1.1667 0.0000 3.4363", "O 3.5723 1.5195 2.2059", "O 2.0360 0.0000 0.3591", "O 2.7030 1.5195 5.2830", "O 5.0319 0.0000 4.2674", "O -0.2929 1.5195 1.3748"], "static_permittivity_in_r2SCAN_xx_yy_zz": [10.2, 10.4, 12.2], "supercells": {"small": {"atoms": 80, "nearest_image_Å": 9.5}, "main": {"atoms": 170, "nearest_image_Å": 12.6, "matrix": [[-2, -2, -1], [-4, 1, 0], [1, -1, -2]], "k_point": [0.23, -0.188, -0.083]}, "large": {"atoms": 340, "nearest_image_Å": 16.3}}}, "notes_on_the_results": {"notes_with_values_in_HSE06_unless_they_name_another_method": ["Zn_Ga–Zn_Ga(+1) has more bonds between the host's anions than at -2, so its further holes may be held by the rearranged host as much as by the defect.", "In HSE06 the host traps a hole by itself, 0.24 eV from the band's edge, so a further one that a defect holds no more than 0.05 eV deeper isn't counted."]}, "run_times": ["search of many r²SCAN relaxations, four at a time, in the small cell, 8 runs (80 atoms): 351 to 1,648 s each on 16 vCPUs (AMD EPYC, Intel Xeon).", "r²SCAN relaxation, in the main cell, 51 runs: 52 to 375 s each on 8 vCPUs (AMD EPYC, Intel Xeon).", "HSE06 band edges, in the primitive cell (10 atoms): 16 s on 32 vCPUs (AMD EPYC).", "r²SCAN band edges, in the primitive cell, 2 runs (10 atoms): 4 to 44 s each on 32 vCPUs (AMD EPYC).", "HSE06 relaxation, in the main cell, 44 runs: 6 to 29 s each on one H100.", "r²SCAN relaxation, in the large cell: 58 s on 32 vCPUs (AMD EPYC).", "r²SCAN relaxation, in the large cell, 5 runs: 6 to 12 s each on one H100.", "PBE0 relaxation, in the main cell, 6 runs: 6 to 11 s each on one H100.", "PBE0 band edges, in the primitive cell (10 atoms): 13 s on 32 vCPUs (AMD EPYC)."]}